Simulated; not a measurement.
{"material": "amorphous Ti₀.₇Al₀.₃O₁.₈₅ on GaN", "family": "amorphous insulators on GaN and silicon carbide", "design": {"channel": "GaN", "host": "Ti", "guest": "Al", "share": 0.3, "nitrogen": 0}, "what": "band alignment of amorphous Ti₀.₇Al₀.₃O₁.₈₅ on GaN(0001)", "method": "The line-up is the mean of 9 stacks in r²SCAN, and the insulator's edges are the median of 6 vibrating cells in dielectric-dependent PBE0. All were quenched with the learned potential PET-MAD. The channel's edges are HSE06's, with spin–orbit coupling. The code is our DFT code, but for the channel's lattice and spin–orbit shift and the permittivity, which are VASP's. The interfaces are abrupt, with no interlayer. A stack has a gap if r²SCAN gives it over 0.3 eV at its one k-point. The others are averaged in, and the barriers are unsound if they are the majority. VASP is version 6.6.1, in our patched build r9 for the channel, and our patched build r10 for the permittivity. Stacks and cells of the glass are tested by their structures, with limits of our own, and those that fail are left out of the means. A stack fails if no chain of bonds leads through its insulator, if it holds a molecule of N₂, or if it partly crystallised. A cell of the glass fails for either of the last two reasons, and also counts as partly crystallised if neighbouring cations' bond-order vectors q₆ overlap by over 0.5 on average. One with a bond between two anions is also run in r²SCAN on 2×2×2 k-points, and fails unless it has a gap of at least 0.5 eV there. Any that fail several tests are counted under only one. The method's own check against measurements was made without these tests. In 5 of the 6 cells of the glass that count, the conduction edge passes over a different number of empty levels in the snapshot than at rest, so its shift with the vibrations is partly a change of level. PET-MAD gives forces in two ways, as the gradient of its energy and by a quicker direct prediction, which needn't agree with it. The glass alone was quenched with the gradient. The stacks, and the glasses in the method's own check against measurements, were quenched with the direct forces. On average, the middles of the stacks' films are 93% as dense as the glass. The optical permittivity is from r²SCAN in VASP.", "check_against_measurements": {"summary": "Barriers for holes were compared with 18 photoemission values from three groups, mostly of simple oxides on GaN. A change of insulator within one group's values was 0.63 eV off, against 1.03 eV for predicting no change, but among the metal oxides alone it was hardly better than predicting no change. Barriers for electrons failed the same check (1.6 eV off, no better than no change), and oxynitrides, the interface's own dipole and the other properties are unchecked.", "properties": {"barrier for holes": {"bar": "missed, with an error in a change of 0.63 eV, where 0.5 was allowed and predicting no change gives 1.03", "least_change_taken_as_resolved": "0.65 eV"}}, "failed": {"barrier for electrons": "an error in a change of 1.63 eV, against a bar of 0.50 and 1.60 for predicting no change"}}, "known_limit": "Against 12 measured cases on GaN and SiC, ten of this method's conduction edges were within about 0.8 eV, as often high as low. MgO's was about 3 eV too low, and that of an oxide of Al and Ti 1.5 eV too high. So a change in the barrier for electrons between insulators was no better than predicting none.", "caveats": ["By our own rule, a cell is partly crystallised if its cations' strongest Bragg peak is over half a perfect crystal's. Glassy ones have 0.15 to 0.4 of it, and some lie between.", "The hybrid's gaps of these glasses can miss those of real films by about 2 eV either way. Silica's is 9.9 eV against a measured 8.9 (Afanas'ev and Stesmans, 2000), and MgO's barriers on GaN are 2.3 eV for holes and 0.1 for electrons, against a measured 1.2 and 2.8 (Supardan and colleagues, 2019)."], "why_null": "On GaN, this method put the conduction edge about 3 eV too low for MgO, and 1.5 eV too high for an oxide of Al and Ti, so it gives no barrier for electrons for insulators like those.", "against_photoemission": "This very pair wasn't compared. In the check's TiO₂ on GaN, the insulator's conduction edge over the channel's valence edge is 0.53 eV above one group's measured value, and the barrier for holes is 0.34 eV above one group's measured value. This design may miss by another amount.", "percent_of_stacks_with_a_gap": 100.0, "channel_gap_ev": 3.154, "values": {"electron_barrier_ev": null, "hole_barrier_ev": 1.125, "insulator_gap_ev": 5.317, "density_g_cm3": 3.023, "optical_permittivity": 3.773}, "standard_errors_of_sampling": {"electron_barrier_ev": null, "hole_barrier_ev": 0.105, "insulator_gap_ev": 0.141, "density_g_cm3": 0.06, "optical_permittivity": 0.064}, "tests_of_the_structures": {"stacks": {"calculated": 10, "passed": 9, "partly_crystallised": 1}, "cells_of_the_glass": {"calculated": 6, "passed": 6}}, "definitions": "The barrier for holes is the channel's valence edge less the insulator's, and that for electrons is the insulator's conduction edge less the channel's. By our own rule, the glass's valence edge passes over one filled level for every 20 anions, which in oxides usually puts it 0.2 to 0.7 eV under the highest, and with nitrogen can put it further. Its conduction edge passes over up to as many empty levels that are spread over fewer than ten atoms.", "run_times": ["r²SCAN and HSE06 on the channel's crystal in our DFT code (4 atoms): 11 s on 16 vCPUs (Intel Xeon).", "melt and quench of the insulator on the channel with PET-MAD, 10 runs (291 atoms): 1,076 to 4,175 s each on 16 vCPUs (AMD EPYC, Intel Xeon).", "r²SCAN relaxation of the stack in our DFT code, 10 runs (381 atoms): 341 to 623 s each on 16 vCPUs (AMD EPYC, Intel Xeon).", "melt, quench and vibrations of the glass with PET-MAD, on its energy's gradient, 6 runs (114 atoms): 4,438 to 4,756 s each on 4 vCPUs (AMD EPYC).", "r²SCAN relaxation of the glass in our DFT code, 6 runs (114 atoms): 216 to 550 s each on 16 vCPUs (AMD EPYC, Intel Xeon).", "levels of the glass in our DFT code, once with HSE06 and twice with dielectric-dependent PBE0, 6 runs (114 atoms): 362 to 529 s each on 16 vCPUs (AMD EPYC, Intel Xeon)."]}